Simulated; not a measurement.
{"formula": "PaV(PO4)2", "space_group": "P-3m1", "property": "magnetic ordering temperature, exchange couplings and magnons", "method": {"name": "r²SCAN+U (U = 1 eV on V) fit to collinear orders' energies, with a classical Monte Carlo", "program": "The DFT code and UppASD 6.0.2", "known_error": "On oxides and fluorides with a U it was mostly too low, and came within a quarter of the measured ordering temperature for 7 of 9 in our first test but only 1 of 11 in a second, where it gave 0.1 to 2 times the measured one, and it was far too high for a ferromagnetic iodide."}, "notes": ["These values belong to the calculated collinear order, which may well not be the real one, and another order would have others.", "The couplings are from the energies of collinear orders, with the relaxed crystal held. 13 runs were made, in cells of up to 24 atoms. The k-meshes have 72 to 144 points.", "The Curie–Weiss temperature is much rougher than an ordering temperature, and can have the wrong sign where couplings compete.", "With a U the couplings and magnons may still be too strong. Classical spins order too low, which can hide that in the temperature.", "The remaining notes are on the crystal's structure and ground state.", "Few compounds of Pa have been made, so a missing competing phase is likelier than usual.", "A partly filled 5f shell has several states in r²SCAN, and a calculation can end in one that is up to 0.1 eV per atom above the lowest, with another gap and another ranking of the magnetic orders.", "r²SCAN puts the filled 5f levels of protactinium too high and the empty ones too low, so the real gap may be much wider than r²SCAN's, as it was by 1.5 to 2 eV in our tests of three dioxides.", "With spin–orbit coupling a gap in r²SCAN+U is usually too narrow, so it needn't be nearer the real one than the gap without.", "r²SCAN+U can choose the wrong magnetic order, or give one to a crystal that really has none."], "caution": "Some of these results are doubtful; see the notes after them.", "values": {"neel_temperature_K": null}, "structure": {"cell": {"a": 5.121, "c": 6.733}, "sites": [["Pa", "1a", 0, 0, 0], ["V", "1b", 0, 0, 0.5], ["P", "2d", "1/3", "2/3", 0.2121], ["O", "2d", "1/3", "2/3", 0.985], ["O", "6i", 0.1691, 0.8309, 0.2825]], "relaxed_in": "r²SCAN+U (U = 1 eV on V)", "starting_structure": "a calculated one from the Alexandria database"}, "ground_state": {"method": "r²SCAN+U", "program": "dft", "energy_above_hull_meV_per_atom": 58, "magnetic_order": "antiferromagnetic"}, "notes_on_the_results": {"notes": ["Because of the f moments of Pa, none of the figures below is given as a value.", "They are fitted to E = −Σ J e·e over pairs of unit vectors, so a positive J favours parallel spins. There are 6 couplings, out to 6.7 Å, which take in those of longer bonds. Of the couplings, 3 are too small to tell from none, and taken as none. The fit misses the energies by 0.23 meV per spin, where those energies span 21 meV per spin. So large a misfit could hide weak couplings that matter, so the results are rough. The spins are Pa 1.0 and V 3.0 μB, by the orders' net moments. Spin–orbit coupling is left out, and the functional describes the f moments of Pa badly, so what follows may be far from the truth.", "The chief couplings in meV, each with the first atom's number of such neighbours and how their spins lie: Pa–V +9.1 (2 at 3.37 Å, parallel), +0.13 (12 at 6.13 Å, 67% opposed); V–V −1.1 (6 at 5.12 Å, 67% opposed).", "All of one atom's couplings add up to: Pa +17.6, V +19.9 meV. In such a sum each counts as positive where it favours this order. In the model, parallel spins lie 1.2 meV per spin above this order, with the structure held.", "Cooled in UppASD, the model ends in a spiral or canted state, 0.15 meV per spin below this order. That gain is 1.6% of the cooled state's energy. In that state the V–V pairs at 5.12 Å that are parallel in this order have a mean cosine of −0.50, and the V–V pairs at 5.12 Å that are opposed in this order have a mean cosine of −0.50. The gain is under twice what the fit misses its own energies by, so it doesn't show which state is really lower.", "In a classical Monte Carlo (UppASD) the cooled state orders at 18 K, against 74 K in mean field. That state isn't the collinear order that was calculated. The Curie–Weiss temperature is +22 K for these classical spins.", "With the same couplings, quantum spins that all had one S would have mean-field and Curie–Weiss temperatures (S + 1)/S times as large as these classical ones. But the model's moments differ in size, and if the real spins do too, no such factor holds.", "The remaining notes are on the crystal's structure and ground state.", "The ground state's moments on protactinium are the spins alone, without the orbital moments that spin–orbit coupling brings. The real moments on protactinium, and their order, may be quite different, or they may vanish."]}, "run_times": {"this_property": ["r²SCAN+U single point, 7 runs (24 atoms, 72 k-points, spin-polarised): 23 to 66 s each on 16 vCPUs (Intel Xeon), summing to 4.5 min.", "r²SCAN+U single point, 6 runs (spin-polarised): from 34 s (12 atoms, 144 k-points) to 95 s (24 atoms, 72 k-points) on 4 vCPUs (Intel Xeon), summing to 6.9 min.", "UppASD, classical Heisenberg Monte Carlo temperature scan with the model's ground state (4 spins and 34 couplings per cell, supercells of some thousands of spins): 23 s on 16 vCPUs (Intel Xeon).", "Together these used 1.8 vCPU-hours."]}}